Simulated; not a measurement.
{"material": "amorphous SiO₂/largely crystalline HfO₂ with an oxide layer of 50% Dy and 50% Sr", "family": "dipole layers between amorphous silica and largely crystalline hafnia", "design": {"dopant": "Dy", "codopant": "Sr", "share": 50}, "added_cations_1e14_per_cm2": {"Dy": 3.63, "Sr": 3.63}, "method": "Learned potentials made this structure. NEP89 quenched the two films, and PET-MAD relaxed them, and then, with every mass set to 25 u, melted the middle of the stack at 5000 K, held it at 3200 K for 4.5 ps, cooled it to 1400 K in 9 ps and then to 100 K, and relaxed it. r²SCAN in our DFT code at 500 eV (PAW, Γ point, dipole correction) then relaxed it for up to 12 steps, towards 0.12 eV/Å. Atoms tagged 0 stayed where the potentials put them, and those tagged 2 moved as one body. The undoped stacks' and crystalline oxides' values were calculated beforehand in our DFT code, with the same PAW files. A threshold shift is the vacuum step of a blank, which is the same stack with a layer of HfO₂, less this stack's. The learned potential is poor for open 4f shells, so it melted Y in place of Dy, and only the DFT relaxation tells the two apart. There Dy is trivalent, with its 4f electrons held in the core, so their levels are left out of the gap.", "check_against_measurements": "This method missed its check: for six elements, differences between mean shifts were 0.32 V off, where 0.25 was allowed and predicting no change gives 0.44. That supports a large change's direction, and not its size. The other quantities are unchecked. Measured with Dy alone, in other stacks: about −0.25 V from a 1 nm cap, of which an unknown share reached the interface (Van Elshocht et al., Journal of Vacuum Science and Technology B 27, 209, 2009). Measured with Sr alone, in other stacks: the most negative of five caps of unknown dose (Kirsch et al., Applied Physics Letters, 2008), whose shifts were 0.25 to 0.6 V in size (Sivasubramani et al., VLSI Symposium 2007).", "limits": "There is no silicon channel, gate metal or fixed charge, and the layer was put at the interface by hand. The potentials have no explicit long-range electrostatics. PET-MAD's energies favour large dipoles more than r²SCAN's do, so it probably exaggerates differences between layers. The slab's free faces can set its gap. The melt's height is fixed by an assumed volume for each oxide, which the added thickness mostly repeats.", "note": "This is one small glass. Its step scatters from glass to glass by 0.6 to 1.2 V, depending on the layer, so only the mean of many is a prediction. A state's shares are as our DFT code divides it among the atoms, and another division would give other shares.", "caution": "Some of these results are doubtful; see the notes after them.", "zero_of_the_shifts": "The blank only adds HfO₂ to HfO₂, which should shift nothing, yet its vacuum step lies 0.26 ± 0.05 V from that of the stack with no layer, for an unknown cause. So the zero of these shifts is unsure by about that much, and those from the blank were mostly more negative than the measured ones.", "threshold_shift_of_all_cells_V": {"mean": -0.905, "standard_error": 0.085, "cells": 127, "mean_from_the_stack_with_no_layer": -0.65}, "r2SCAN": {"vacuum_step_hafnia_less_silica_eV": -1.349, "slab_gap_eV": 3.909, "highest_filled_state_shares": {"O": 0.95, "Si": 0.04, "Hf": 0.0, "Dy": 0.0, "Sr": 0.01}, "lowest_empty_state_shares": {"O": 0.41, "Si": 0.0, "Hf": 0.59, "Dy": 0.01, "Sr": 0.0}, "threshold_shift_V": -0.277, "largest_force_left_eV_per_angstrom": 0.045, "dopants": {"Dy": {"effective_coordination_number": 5.48, "oxygen_bond_angstrom": 2.247, "share_of_its_oxygens_on_Si": 0.5, "share_of_its_oxygens_on_Hf": 0.56}, "Sr": {"effective_coordination_number": 4.91, "oxygen_bond_angstrom": 2.51, "share_of_its_oxygens_on_Si": 0.76, "share_of_its_oxygens_on_Hf": 0.35}}, "Si_O_Si_bridges": 41, "oxygens_on_one_Si": 14, "O_O_bonds": 0}, "structure_from_the_learned_potentials": {"cell_angstrom": [10.5, 10.5, 29.0], "elements": "O Si O O O O O O O O O O O Si Si Si O O Si Si O O O O Si Si O Si Si O Si O Si O O O O Si O Si Si O O O Si O O O O O Si O O O O O O O Si O Si O Si O O Si Si Si Si O O O O Hf O O O Hf O O O Hf O O Hf O O Hf Hf O O Hf O O O O Hf O O O O Hf Hf O Hf O Hf Hf O Hf O O O Hf O O Hf O O Hf O O O Hf Hf O Hf O O O O Hf Hf O O Hf O O O O O Hf O O Dy Dy O O Sr Sr Dy Sr O Sr O O O Dy O O O O", "tags": "100110001110111100110010000011100110110001111101011010011110000111001100121121222111221122211111122121222221211212221121221121112212211221112221111111111111111111", "positions_angstrom": [[8.692, 0.808, 10.825], [8.002, 7.991, 6.021], [7.133, 3.147, 7.392], [7.852, 6.532, 9.496], [1.676, 4.825, 12.804], [8.863, 3.274, 5.484], [6.727, 7.056, 5.634], [1.797, 2.548, 8.471], [6.54, 10.073, 9.873], [5.528, 7.176, 18.268], [5.057, 5.919, 10.081], [3.029, 1.208, 6.557], [7.697, 9.48, 12.25], [7.464, 9.378, 13.858], [2.665, 3.761, 12.09], [3.444, 3.332, 14.783], [7.755, 9.486, 5.359], [6.931, 1.698, 5.135], [7.13, 6.704, 14.491], [3.08, 8.489, 11.493], [6.109, 5.636, 7.767], [7.339, 0.576, 7.496], [3.085, 4.471, 10.679], [2.779, 5.827, 8.373], [5.842, 5.8, 6.18], [6.678, 1.872, 8.262], [9.803, 2.257, 7.94], [6.895, 0.259, 5.937], [5.182, 9.266, 9.378], [2.672, 7.167, 10.583], [0.439, 3.627, 15.146], [10.271, 7.116, 8.152], [10.006, 3.238, 6.621], [0.548, 0.602, 12.972], [6.47, 8.073, 13.931], [5.298, 10.439, 5.939], [7.337, 6.993, 16.151], [8.396, 2.396, 10.717], [10.113, 4.796, 7.067], [2.876, 5.554, 6.773], [8.895, 7.682, 8.811], [7.122, 2.369, 9.708], [1.891, 2.86, 14.744], [4.463, 8.986, 10.787], [7.953, 9.886, 10.717], [2.173, 2.248, 11.704], [8.03, 8.326, 7.606], [3.909, 3.545, 13.214], [1.516, 6.285, 6.188], [3.067, 8.006, 13.03], [1.334, 0.793, 11.612], [4.183, 9.732, 8.105], [7.981, 3.249, 11.974], [0.881, 2.665, 5.972], [4.234, 6.1, 6.049], [8.972, 8.811, 9.982], [6.118, 5.454, 14.455], [6.714, 0.226, 14.477], [3.402, 5.863, 9.908], [3.01, 3.944, 6.58], [10.464, 6.344, 6.728], [6.355, 4.455, 5.365], [4.367, 0.51, 7.142], [4.477, 2.33, 15.544], [0.704, 0.876, 10.082], [6.238, 6.472, 9.108], [2.219, 2.569, 6.891], [7.271, 3.165, 5.779], [0.358, 2.182, 9.202], [5.73, 7.93, 8.718], [9.401, 7.14, 5.722], [5.075, 1.674, 8.045], [5.778, 4.362, 17.918], [9.095, 9.946, 23.437], [2.092, 7.285, 18.232], [3.86, 10.276, 16.216], [5.594, 8.483, 22.044], [9.065, 5.686, 19.654], [2.095, 0.706, 21.857], [2.095, 3.231, 22.045], [7.345, 0.74, 23.813], [7.407, 8.264, 18.254], [0.56, 5.256, 15.327], [9.306, 7.022, 18.046], [7.344, 7.364, 22.333], [3.843, 5.99, 23.804], [3.896, 7.032, 20.327], [5.692, 0.692, 16.204], [2.095, 9.948, 23.438], [3.846, 8.798, 23.864], [9.093, 0.7, 21.854], [5.552, 0.415, 19.787], [7.308, 1.82, 20.146], [0.577, 4.7, 19.522], [1.996, 2.056, 18.319], [7.27, 4.591, 19.944], [7.34, 3.024, 18.384], [3.845, 0.74, 23.808], [2.095, 8.481, 22.046], [8.772, 9.146, 14.779], [5.595, 5.957, 21.852], [2.196, 6.016, 19.772], [3.844, 2.115, 22.338], [9.094, 3.226, 22.048], [5.595, 4.7, 23.434], [7.342, 3.55, 23.863], [3.843, 7.367, 22.335], [0.151, 3.0, 18.512], [7.344, 8.798, 23.86], [3.663, 8.782, 17.542], [3.922, 9.814, 19.407], [0.346, 3.547, 23.863], [9.06, 1.673, 18.274], [5.596, 9.949, 23.437], [9.096, 8.477, 22.045], [0.342, 5.988, 23.813], [9.03, 0.351, 19.76], [1.043, 8.017, 15.301], [9.098, 5.95, 21.852], [2.126, 0.556, 19.67], [2.089, 5.955, 21.854], [3.845, 3.55, 23.863], [0.348, 9.845, 20.046], [0.391, 8.453, 18.616], [0.344, 7.361, 22.338], [3.801, 7.452, 16.04], [5.543, 5.743, 19.717], [2.254, 9.909, 11.488], [0.345, 8.797, 23.865], [7.344, 5.991, 23.805], [5.54, 1.617, 18.162], [2.094, 4.699, 23.436], [7.344, 2.113, 22.339], [0.307, 7.144, 20.218], [0.207, 2.848, 16.544], [0.345, 2.112, 22.337], [5.594, 3.232, 22.043], [9.155, 9.508, 18.046], [3.682, 4.724, 19.328], [0.284, 1.834, 20.218], [5.597, 0.706, 21.856], [9.095, 4.698, 23.437], [0.342, 0.738, 23.809], [7.259, 9.732, 19.78], [2.377, 6.479, 14.567], [5.255, 5.923, 16.426], [9.891, 3.073, 10.26], [9.671, 3.235, 14.24], [9.274, 0.947, 15.734], [2.16, 9.937, 14.355], [3.888, 3.024, 18.018], [6.979, 3.191, 14.07], [1.826, 9.786, 17.97], [9.788, 4.818, 12.324], [3.867, 1.782, 20.198], [3.497, 4.676, 15.712], [6.079, 9.596, 17.418], [9.69, 7.097, 15.66], [7.457, 7.107, 20.019], [8.579, 6.322, 13.896], [8.967, 4.241, 18.184], [7.221, 2.192, 16.385]]}, "structure_after_r2SCAN": {"cell_angstrom": [10.5, 10.5, 29.0], "elements": "O Si O O O O O O O O O O O Si Si Si O O Si Si O O O O Si Si O Si Si O Si O Si O O O O Si O Si Si O O O Si O O O O O Si O O O O O O O Si O Si O Si O O Si Si Si Si O O O O Hf O O O Hf O O O Hf O O Hf O O Hf Hf O O Hf O O O O Hf O O O O Hf Hf O Hf O Hf Hf O Hf O O O Hf O O Hf O O Hf O O O Hf Hf O Hf O O O O Hf Hf O O Hf O O O O O Hf O O Dy Dy O O Sr Sr Dy Sr O Sr O O O Dy O O O O", "tags": "100110001110111100110010000011100110110001111101011010011110000111001100121121222111221122211111122121222221211212221121221121112212211221112221111111111111111111", "positions_angstrom": [[8.603, 0.775, 10.976], [8.002, 7.991, 6.021], [7.133, 3.147, 7.392], [7.857, 6.549, 9.507], [1.738, 4.671, 12.658], [8.863, 3.274, 5.484], [6.727, 7.056, 5.634], [1.797, 2.548, 8.471], [6.516, 10.072, 9.838], [5.428, 6.793, 18.032], [5.085, 5.875, 10.088], [3.029, 1.208, 6.557], [7.639, 9.206, 12.102], [7.353, 9.084, 13.686], [2.672, 3.576, 11.926], [3.354, 3.031, 14.586], [7.755, 9.486, 5.359], [6.931, 1.698, 5.135], [7.015, 6.428, 14.285], [3.058, 8.398, 11.446], [6.109, 5.636, 7.767], [7.339, 0.576, 7.496], [3.156, 4.322, 10.559], [2.779, 5.827, 8.373], [5.842, 5.8, 6.18], [6.678, 1.872, 8.262], [9.803, 2.257, 7.94], [6.895, 0.259, 5.937], [5.165, 9.245, 9.372], [2.697, 7.049, 10.576], [0.369, 3.352, 14.908], [10.271, 7.116, 8.152], [10.006, 3.238, 6.621], [0.462, 0.441, 12.838], [6.346, 7.792, 13.732], [5.298, 10.439, 5.939], [7.217, 6.689, 15.943], [8.39, 2.358, 10.719], [10.113, 4.796, 7.067], [2.876, 5.554, 6.773], [8.895, 7.682, 8.811], [7.136, 2.321, 9.701], [1.807, 2.585, 14.468], [4.449, 8.939, 10.781], [7.926, 9.846, 10.669], [2.096, 2.103, 11.518], [8.03, 8.326, 7.606], [3.903, 3.244, 13.038], [1.516, 6.285, 6.188], [2.988, 7.928, 12.982], [1.258, 0.641, 11.486], [4.183, 9.732, 8.105], [7.914, 3.3, 11.883], [0.881, 2.665, 5.972], [4.234, 6.1, 6.049], [9.008, 8.868, 9.908], [6.019, 5.169, 14.221], [6.6, -0.062, 14.255], [3.44, 5.772, 9.884], [3.01, 3.944, 6.58], [10.464, 6.344, 6.728], [6.355, 4.455, 5.365], [4.367, 0.51, 7.142], [4.345, 1.989, 15.349], [0.609, 0.744, 9.96], [6.246, 6.461, 9.112], [2.219, 2.569, 6.891], [7.271, 3.165, 5.779], [0.36, 2.128, 9.177], [5.714, 7.909, 8.716], [9.401, 7.14, 5.722], [5.075, 1.674, 8.045], [5.682, 3.976, 17.686], [9.012, 9.481, 23.158], [2.033, 6.868, 17.965], [3.781, 9.928, 16.031], [5.512, 8.017, 21.765], [8.992, 5.258, 19.379], [2.012, 0.24, 21.578], [2.013, 2.765, 21.767], [7.263, 0.274, 23.534], [7.312, 7.854, 18.013], [0.458, 4.985, 15.064], [9.224, 6.591, 17.776], [7.261, 6.898, 22.055], [3.761, 5.525, 23.526], [3.81, 6.598, 20.052], [5.591, 0.335, 15.998], [2.013, 9.482, 23.16], [3.763, 8.333, 23.586], [9.01, 0.234, 21.575], [5.496, -0.021, 19.512], [7.239, 1.378, 19.871], [0.498, 4.268, 19.255], [1.896, 1.612, 18.053], [7.194, 4.156, 19.686], [7.256, 2.624, 18.124], [3.763, 0.275, 23.53], [2.013, 8.015, 21.767], [8.654, 8.86, 14.614], [5.513, 5.491, 21.573], [2.109, 5.59, 19.5], [3.762, 1.65, 22.059], [9.012, 2.76, 21.77], [5.512, 4.234, 23.155], [7.259, 3.084, 23.585], [3.761, 6.901, 22.056], [0.064, 2.574, 18.256], [7.261, 8.332, 23.582], [3.595, 8.385, 17.324], [3.844, 9.391, 19.184], [0.264, 3.082, 23.585], [8.977, 1.252, 17.965], [5.513, 9.483, 23.158], [9.014, 8.012, 21.767], [0.26, 5.523, 23.535], [8.955, -0.074, 19.471], [0.945, 7.752, 15.179], [9.016, 5.484, 21.574], [2.042, 0.12, 19.401], [2.007, 5.489, 21.576], [3.763, 3.084, 23.584], [0.273, 9.407, 19.776], [0.32, 8.032, 18.342], [0.262, 6.895, 22.06], [3.767, 7.103, 15.807], [5.46, 5.318, 19.45], [2.176, 9.771, 11.346], [0.263, 8.331, 23.586], [7.262, 5.526, 23.526], [5.481, 1.237, 17.919], [2.012, 4.233, 23.158], [7.261, 1.647, 22.06], [0.227, 6.71, 19.935], [0.177, 2.55, 16.292], [0.263, 1.646, 22.059], [5.512, 2.767, 21.764], [9.068, 9.07, 17.81], [3.588, 4.301, 19.076], [0.184, 1.387, 19.946], [5.515, 0.241, 21.578], [9.012, 4.232, 23.158], [0.26, 0.272, 23.53], [7.184, 9.297, 19.545], [2.304, 6.264, 14.39], [5.171, 5.54, 16.206], [9.905, 2.982, 10.273], [9.612, 2.953, 14.005], [9.163, 0.756, 15.328], [1.993, 9.756, 14.304], [3.791, 2.597, 17.811], [6.675, 2.884, 13.785], [1.757, 9.375, 17.714], [9.797, 4.702, 12.258], [3.787, 1.36, 19.909], [3.389, 4.366, 15.508], [5.988, 9.244, 17.22], [9.583, 6.813, 15.47], [7.37, 6.664, 19.748], [8.478, 6.11, 13.698], [8.887, 3.822, 17.924], [7.101, 1.89, 16.107]]}, "notes_on_the_results": {"known_limit": "Where our DFT code holds a lanthanide's 4f shell in the core, it uses pslibrary's PAW files with an added f projector. That projector was set by agreement with VASP, so a repeat in VASP isn't wholly independent. "}, "run_times": ["melt and quench of 2 cells with the learned potential PET-MAD, 64 runs (162 atoms): 2,756 to 5,917 s each on 4 vCPUs (AMD EPYC, Intel Xeon).", "r²SCAN relaxation in our DFT code, 128 runs (162 atoms): 117 to 657 s each on 16 vCPUs (AMD EPYC, Intel Xeon).", "HSE06 single point in our DFT code, 3 runs (162 atoms): 577 to 1,061 s each on 16 vCPUs (AMD EPYC, Intel Xeon)."]}